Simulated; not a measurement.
{"formula": "Ca4Al6CrO16", "space_group": "I-4", "property": "Pockels effect", "method": {"name": "r²SCAN perturbation theory for χ⁽²⁾, the Raman tensors, the Born charges and the vibrations at Γ, in a clamped cell at 0 K and at low optical frequency", "program": "The DFT code, with our own scripts for combining those by Veithen, Gonze and Ghosez's formula", "known_error": "In our tests on ten bulk crystals with gaps over 1.5 eV in r²SCAN, a main entry was typically 16% from the measured one and 0.6 to 1.3 times it, but three or four times off against films of AlN and GaN, and other entries were rougher."}, "notes": ["r is in Voigt's notation, with x, y and z along a, b and c. Symmetry gives the entries that aren't listed, and all change sign in the inverted crystal.", "Each largest value is over all polarisations of the light and directions of the field. The field's sense, which isn't given, is the one that makes r positive, and its parts' signs follow that.", "A field E changes the refractive index n by −n³rE/2.", "The remaining notes are on the crystal's structure and ground state.", "In a chromate or an alkali metal's vanadate, the gap in r²SCAN can be too wide, as four were by 15 to 23% in our tests."], "caution": "Some of these results are doubtful; see the notes after them.", "values": {"largest_r_pm_per_V": 1.17, "largest_n3r_pm_per_V": 5.08, "largest_n3r_over_the_permittivity_along_the_field_pm_per_V": 0.64, "of_the_largest_r": {"light_polarised": "at θ = 49° from z and φ = −30° from x", "field": "at θ = 69° from z and φ = −38° from x", "electrons_part_pm_per_V": 0.32, "ions_part_pm_per_V": 0.85, "clamped_permittivity_along_the_field": 7.93, "vibrations_that_give_most": [{"frequency_cm-1": 34, "part_pm_per_V": 0.42, "kinetic_energy": "68% on O and 22% on Ca"}]}, "r_pm_per_V": {"r41": 1.03, "r63": 0.64, "r51": -0.41, "r13": -0.37}, "electrons_parts_pm_per_V": {"r41": 0.08, "r63": 0.08, "r51": -0.53, "r13": -0.53}, "ions_parts_pm_per_V": {"r41": 0.94, "r63": 0.56, "r51": 0.11, "r13": 0.16}, "refractive_indices_for_light_polarised": {"across c": 1.629, "along c": 1.632}}, "structure": {"cell": {"a": 9.233, "c": 9.385}, "sites": [["Ca", "8g", 0.2078, 0.2608, 0.0246], ["Al", "2a", 0, 0, 0], ["Al", "2b", 0, 0, 0.5], ["Al", "8g", 0.0142, 0.2482, 0.7449], ["Cr", "2c", 0, 0.5, 0.25], ["O", "8g", -0.0135, 0.6446, 0.1493], ["O", "8g", 0.0229, 0.8419, 0.9042], ["O", "8g", 0.0692, 0.1484, 0.5963], ["O", "8g", 0.1481, 0.6647, 0.7039]], "relaxed_in": "r²SCAN", "starting_structure": "a calculated one from the Materials Project"}, "ground_state": {"method": "r²SCAN", "program": "dft", "energy_above_hull_meV_per_atom": 22, "magnetic_order": "none"}, "notes_on_the_results": {"notes": ["The electrons' response keeps r²SCAN's own gap, which is about 3.0 eV on its k-mesh, though a mesh can miss the band edges. The cell is clamped, as above its acoustic resonances, so the part that a piezoelectric strain adds is left out.", "With the force constants stiffer by an assumed error of 0.06 eV/Å², the largest r would be about 0.98 pm/V. With them as much softer, it could change far more.", "The product n³r is largest for about the same light and field as r.", "The ratio of n³r to the clamped permittivity along the field is largest for about the same light and field as r."]}, "run_times": {"this_property": ["r²SCAN DFPT Raman tensors and χ⁽²⁾ with their ground state (27 atoms, 2×2×2 k-mesh, 3×3×3 k-mesh for the density and further k-points of its own for the field's response): 59 s on 16 vCPUs (Intel Xeon).", "r²SCAN DFPT Γ-point phonons, permittivity and Born charges with their ground state (27 atoms, 3×3×3 k-mesh, further k-points of its own for the field's response): 52 s on 16 vCPUs (AMD EPYC).", "Together these used 30 vCPU-minutes."]}}